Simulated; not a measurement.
{"formula": "VPd2Pt4", "space_group": "C2/m", "property": "magnetic ground state among collinear orders", "method": {"name": "r²SCAN", "program": "dft", "known_error": "On metals of V to Ni other than oxides and halides in our tests, it told rightly whether a magnet has a net moment or is an antiferromagnet in 82 of 96, made strong magnets' net moments 14% too large on average, and gave moments to 13 of 22 that have no magnetic order. Its competing phases and elements may have used any of our builds. Put on one zero, their energies agreed within 0.13 meV per atom in nine of ten, but about one magnetic run in fifty ended in another state."}, "notes": ["The moments are spins alone, and a site's is that within a sphere whose radius is about 0.4 of its atom's shortest bond.", "A label such as Pt1 counts that element's sites, in the structure's order.", "The values with spin–orbit coupling rest on a further run, with no atom moved and the spins started along c. All the others leave it out.", "The polarisation is averaged over about 0.1 eV.", "Moments that are too large can reverse the polarisation's sign, as they do in iron.", "In our tests r²SCAN made most magnetic metals' net moments too large, a few by over half. A weak moment can be several times too large, and even a large one may not be real."], "caution": "Some of these results are doubtful; see the notes after them.", "values": {"magnetic_order": "ferromagnetic", "kind_of_order_is_decided_in_this_method": false, "net_moment_μB_per_formula_unit": 1.04, "magnetisation_T": 0.12, "site_moments_μB": {"V": 1.37, "Pd": -0.06, "Pt1": -0.07, "Pt2": -0.12}, "spin_polarisation_at_fermi_level_percent": 41, "with_spin_orbit": {"sizes_of_spin_moments_μB": {"V": 1.31}, "net_spin_moment_μB_per_formula_unit": 1.08}, "without_it_on_the_same_k_points": {"sizes_of_spin_moments_μB": {"V": 1.35}, "net_spin_moment_μB_per_formula_unit": 1.05}, "list_of_orders": [{"order": "parallel spins", "energy_meV_per_magnetic_atom": 0}, {"order": "spins opposed in all of the V–V pairs at 3.89 Å, half at 4.77 Å and all at 6.19 Å", "energy_meV_per_magnetic_atom": 6.6}, {"order": "spins opposed in half of the V–V pairs at 3.89 Å, 3/4 at 4.77 Å and all at 6.19 Å", "energy_meV_per_magnetic_atom": 11.3}, {"order": "spins opposed in all of the V–V pairs at 3.89 Å, half at 4.77 Å and none at 6.19 Å", "energy_meV_per_magnetic_atom": 13.6}]}, "structure": {"cell": {"a": 8.712, "b": 3.898, "c": 6.191, "beta": 98.52}, "sites": [["V", "2a", 0, 0, 0], ["Pd", "4i", 0.2862, 0, 0.8641], ["Pt", "4i", 0.1442, 0, 0.4216], ["Pt", "4i", 0.433, 0, 0.28]], "relaxed_in": "r²SCAN", "starting_structure": "a calculated one from the Alexandria database"}, "ground_state": {"method": "r²SCAN", "program": "dft", "energy_above_hull_meV_per_atom": 56}, "notes_on_the_results": {"notes": ["By their coarse meshes of k-points, the list's energies can be several meV off.", "The magnetic order is undecided, since the lowest states are too close to rank with confidence. One of them has opposed spins and no net moment, and the values are for another.", "This is the lowest state found from nine collinear starts. The list's distances and energies, per V, are from rougher runs with fewer k-points, on the structure relaxed from parallel spins. With the two compared states relaxed and with the full k-points, the best other state lies 3.8 meV per V higher. The list leaves out further states, from +18.6 up."]}}